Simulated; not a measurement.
{"formula": "TlNiMnSe3", "space_group": "P2_1/m", "property": "electric field gradients and quadrupole couplings", "method": {"name": "r²SCAN", "program": "our DFT code", "known_error": "In our tests on 74 crystals, none a known magnet or with a U, 83 quadrupole couplings lay typically 10% from the measured ones, but small ones can be far off, and in four salts with nearly degenerate d orbitals Fe's Mössbauer splittings were mostly 1.6 to 3 times too large."}, "notes": ["The gradients are for atoms at rest. Vzz is the tensor's principal value of largest size. A coupling is the size of eQVzz/h, for the isotope's tabulated quadrupole moment Q (Stone, IAEA, INDC(NDS)-0833, 2021). A site's number counts its element's sites in the structure's order.", "Spin–orbit coupling is left out, which can move the gradients at and beside Tl. In our tests it moved some heavy elements' by next to nothing, and Bi's in Bi₂Se₃ by over half.", "The gradient at Ni is less sure than the known error says. In our repeats of gradients over 0.3 × 10²¹ V/m² that passed our other checks, our DFT code's and VASP's sizes differed by over a quarter at 17 of 48 sites of Ni and 12 of 44 of Ir, against 4% of all others.", "We haven't compared a gradient at Tl with measurement, so the known error doesn't cover it.", "The gradients are those of the magnetic state, whose order, uneven filling of the orbitals or slight distortion can give a site a gradient or an asymmetry that the structure's symmetry forbids. Where it makes a site's atoms differ, the largest is given. An NQR line leaves out the hyperfine field of that order, which would split it.", "The remaining notes are on the crystal's structure and ground state.", "Without a U, r²SCAN can turn an insulating sulfide or selenide with moments into a metal, as r²SCAN did GaV₄S₈ in our tests, though most such metals had no gap in HSE06 either.", "r²SCAN can give a metal moments that are too large, or that the real one lacks, and can choose the wrong order."], "caution": "Some of these results are doubtful; see the notes after them.", "values": {"sites": {"Tl": {"Vzz_1e21_V_per_m2": -6.28, "asymmetry": 0.99}, "Ni": {"Vzz_1e21_V_per_m2": 1.1, "asymmetry": 0.55, "isotope": "61Ni", "quadrupole_coupling_size_MHz": 4.32, "highest_NQR_line_MHz": 2.27}, "Mn": {"Vzz_1e21_V_per_m2": 0.61, "asymmetry": 0.52, "Vzz_axis": "towards a neighbouring Se", "isotope": "55Mn", "quadrupole_coupling_size_MHz": 4.89, "highest_NQR_line_MHz": 1.4}, "Se1": {"Vzz_1e21_V_per_m2": -4.54, "asymmetry": 0.15}, "Se2": {"Vzz_1e21_V_per_m2": -4.19, "asymmetry": 0.49}, "Se3": {"Vzz_1e21_V_per_m2": -5.96, "asymmetry": 0.52}}}, "structure": {"cell": {"a": 7.859, "b": 3.712, "c": 10.328, "beta": 111.88}, "sites": [["Tl", "2e", 0.0186, 0.25, 0.2974], ["Ni", "2e", 0.5195, 0.25, 0.5911], ["Mn", "2e", 0.477, 0.25, 0.1549], ["Se", "2e", 0.3208, 0.25, 0.8809], ["Se", "2e", 0.6724, 0.25, 0.4279], ["Se", "2e", 0.7294, 0.25, 0.8238]], "relaxed_in": "r²SCAN", "starting_structure": "a calculated one from the Open Quantum Materials Database"}, "ground_state": {"method": "r²SCAN", "program": "our DFT code", "energy_above_hull_meV_per_atom": 65, "magnetic_order": "ferrimagnetic"}, "notes_on_the_results": {"notes": ["By Löwdin's projections, Mn's d orbitals hold 5.40 electrons, and dxy + dx²−y² − (dxz + dyz)/2 − dz² is −0.06, with z along the axis of Vzz. These counts move charge from anions to cations, so they compare only between sites with like neighbours, and to about 0.03 electron. A positive imbalance makes Vzz more positive, but uneven p orbitals, which aren't counted, often outweigh it.", "At Tl, Ni, Se1, Se2 and Se3, a coarser mesh of k-points may change the gradient by up to a quarter, or by 0.04 × 10²¹ V/m² where it is small.", "Where the asymmetry is near 1, Vzz's sign and axis say little."]}, "run_times": {"this_property": ["Our DFT code, r²SCAN single point with electric field gradients, 2 runs (12 atoms, spin-polarised): 80 s (672 k-points) and 95 s (320 k-points) on 16 vCPUs.", "Our DFT code, r²SCAN single point (12 atoms, 336 k-points, spin-polarised): 52 s on 16 vCPUs (AMD EPYC).", "Together these used 61 vCPU-minutes."]}}